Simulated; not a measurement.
{"formula": "CrH", "space_group": "P6_3/mmc", "property": "the elastic constants, and the bulk, shear and Young's moduli, in a hybrid", "method": {"name": "small strains in a hybrid, starting from the crystal as relaxed in r²SCAN0", "program": "dft", "run_in": "r²SCAN0", "in_general": "The crystal is strained slightly along each independent direction, in the hybrid that relaxed it and its own magnetic order. Each cell's atoms are relaxed on a coarse k-mesh, and r²SCAN's change of stress on a fine one corrects for that, except in a magnetic or correlated insulator, or where a strain nearly closes r²SCAN's gap. The moduli are Hill's means at 0 K. The DFT code relaxes the crystal and each strained cell's atoms, and gives the stresses. Our own scripts combine them and fit the constants.", "caveats": ["Those differ slightly, which adds to the error of any difference between the runs, and can by itself fail a check."]}, "caution": "Some of these results are doubtful; see the notes after them.", "structure": {"cell": {"a": 2.939, "c": 4.805}, "sites": [["Cr", "2c", "1/3", "2/3", 0.25], ["H", "2a", 0, 0, 0]], "relaxed_in": "r²SCAN0", "starting_structure": "a calculated one from the Alexandria database"}, "values": {"bulk_modulus_in_GPa": 91, "shear_modulus_in_GPa": 68, "Young's_modulus_in_GPa": 162}, "notes_on_the_results": {"notes": ["The DFT code strained the relaxed crystal in r²SCAN0. Its largest moment is 3.24 μB. Its stresses are corrected for a coarse k-mesh by runs of r²SCAN. r²SCAN has next to no gap there, so a second coarse mesh checks that correction. With unscreened exchange a metal's shear constants may be further off.", "Elastic constants in GPa (atoms relaxed under strains of about 2%, x along a and y in the plane of a and b, averaged over magnetic domains): C₁₁ = 202, C₁₂ = 52.2, C₁₃ = 38.5, C₃₃ = 160, C₄₄ = 60.0.", "A polycrystal, by Hill's mean: bulk modulus 90.7 GPa, shear modulus 67.6 GPa, Young's modulus 162 GPa, Poisson's ratio 0.20.", "With 250 k-points on the coarse mesh in place of 225, the bulk and shear moduli are 93.3 and 66.7 GPa, and single strains' stiffnesses move by up to 7%.", "Held at r²SCAN0's lattice and not its own, and with its atoms relaxed, r²SCAN gives a bulk modulus of 64.0 GPa and a shear modulus of 64.8 GPa."], "on_the_method": {"caveats": ["The DFT code strained the relaxed crystal in r²SCAN0. Its largest moment is 3.24 μB. Its stresses are corrected for a coarse k-mesh by runs of r²SCAN.", "r²SCAN has next to no gap there, so a second coarse mesh checks that correction. With unscreened exchange a metal's shear constants may be further off.", "With 250 k-points on the coarse mesh in place of 225, the bulk and shear moduli are 93.3 and 66.7 GPa, and single strains' stiffnesses move by up to 7%."]}}, "run_times": {"this_calculation": ["r²SCAN relaxation in a fixed cell for the elastic constants, 7 runs (8 atoms, 4,186 k-points, spin-polarised): from 84 s (3 steps) to 3.2 min (5 steps) on 16 vCPUs (AMD EPYC), summing to 16 min.", "r²SCAN0 relaxation in a fixed cell for the elastic constants, 7 runs (8 atoms, 225 k-points, spin-polarised, 4 steps): 3.1 to 13 min each on 16 vCPUs, summing to 37 min.", "r²SCAN single point for the elastic constants, 13 runs (8 atoms, spin-polarised): from 7 s (225 k-points) to 11 s (250 k-points) on 4 vCPUs (Intel Xeon), summing to 1.7 min.", "r²SCAN single point for the elastic constants, 7 runs (8 atoms, 4,186 k-points, spin-polarised): 18 s to 2.7 min each on 16 vCPUs, summing to 5.2 min.", "r²SCAN0 single point for the elastic constants, 6 runs (8 atoms, 250 k-points, spin-polarised): 78 s to 4.9 min each on 16 vCPUs, summing to 15 min.", "Together these used 19 vCPU-hours."]}}